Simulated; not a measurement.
{"formula": "Tl3BSe3", "space_group": "P2_1/m", "property": "point defect", "of": {"defect": "interstitial Se"}, "method": {"name": "HSE06 supercell at one k-point, with the atoms held where r²SCAN+rVV10 left them after a search in PBEsol, and corrected for its size", "program": "VASP 6.6.1, with our DFT code for the band gap and the permittivities, our DFT code for the step to the valence-band top, and pydefect 0.10.1 for the correction", "known_error": "This sort of defect wasn't checked systematically, but donors' levels deeper than 0.1 eV were 0.3 eV from measured ones on average, and anion vacancies' 0.5 eV. Any check of this hybrid's levels against measurement, here or in the notes, used r²SCAN's step from the supercell's highest filled level to the valence-band top. None was repeated with the hybrid's own step, which is used here. That step is calculated in our DFT code, and is taken to be the same in VASP."}, "notes": ["Charges from +2 to −2 were calculated, in a supercell of 56 atoms whose images lie 12.2 Å apart. There, at one mean-value k-point, away from Γ, VASP relaxed 16 defect structures with PBEsol, and then, with r²SCAN+rVV10, the best at each charge that the defect held. A relaxation stops, often at its first step in the second functional, once it is predicted to gain under 4 meV more in the first or 8 meV in the second, and that gain is counted. One that runs out of steps may have up to 50 meV left. The size correction (after Kumagai and Oba) uses a static permittivity of 22 to 32 by axis.", "Only its likeliest places were calculated, so a lower one may have been missed. Only the nearest neighbours are listed, so longer bonds may be left out.", "The remaining notes are on the crystal's structure and ground state.", "Without spin–orbit coupling, a narrow gap in r²SCAN+rVV10 of a compound of Sb, Te, Hg or Tl can be too wide as well as too narrow.", "With spin–orbit coupling a gap in r²SCAN+rVV10 is usually too narrow, so it needn't be nearer the real one than the gap without."], "caution": "Some of these results are doubtful; see the notes after them.", "structure": {"cell": {"a": 5.546, "b": 10.098, "c": 6.832, "beta": 97.01}, "sites": [["Tl", "2e", 0.1921, 0.25, 0.0201], ["Tl", "4f", 0.2679, 0.5571, 0.6672], ["B", "2e", 0.6071, 0.25, 0.7389], ["Se", "2e", 0.3106, 0.25, 0.5519], ["Se", "4f", 0.2456, 0.5822, 0.1669]], "relaxed_in": "r²SCAN+rVV10", "starting_structure": "a measured one from the Crystallography Open Database"}, "values": {"host_band_gap_eV": 1.23, "stable_charges": [0, -2], "transition_levels": [{"charges": "0/-2", "above_valence_band_eV": 0.95, "below_conduction_band_eV": 0.29}]}, "ground_state": {"method": "r²SCAN+rVV10", "program": "our DFT code", "energy_above_hull_meV_per_atom": 0, "magnetic_order": "none"}, "notes_on_the_results": {"notes": ["VASP then ran HSE06 on five of the defect's structures and on the perfect cell, with the atoms held. Those are the states that were stable in r²SCAN or might become so, and the hybrid hasn't tested any other charge. The valence-band top is the perfect cell's highest level, moved by HSE06's own step from its k-point to the true top, and the gap of 1.2 eV is HSE06's by our DFT code. These values leave out spin–orbit coupling, which narrows the ground state's gap by 0.14 eV. The step from the perfect cell's highest filled level to the valence-band top is 0.36 eV, by two HSE06 runs in our DFT code on r²SCAN+rVV10's structures: the perfect supercell at its one k-point, and the crystal's own cell on a k-mesh. Having only one k-point shifts that level, usually downwards through the exact exchange, and counting the step from it cancels that error.", "As the Fermi level rises through the gap, the defect's charge goes from 0 to −2. (0/−2) lies 0.95 eV above the valence-band top and 0.29 eV below the conduction-band bottom. It takes more than one electron at once (negative U), and there the charge −1 lies 0.36 eV higher. No positive state was found to be stable in the gap (though the crossing (+1/0) lies only 0.19 eV inside the valence band).", "Counting from the valence-band top, the study from r²SCAN+rVV10's energies, in the same gap, has (0/−2) at 0.90 eV.", "At a charge of −2, it has 1 B at 2.05 Å and 3 Tl at 2.83 to 3.00 Å, and 2 Tl atoms have moved 1.0 Å away from it. At a charge of 0, it has 2 Se at 2.57 to 2.66 Å and 3 Tl at 2.91 to 3.09 Å.", "That near the conduction-band bottom, and at so high a charge, (0/−2) may not lie in the gap at all, given the error of the correction for the cell's size."]}, "run_times": {"this_property": ["Our DFT code, r²SCAN single point (14 atoms, 24 k-points): 13 s on 4 vCPUs (AMD EPYC).", "Our DFT code, r²SCAN single point (14 atoms, 108 k-points): 11 s on 16 vCPUs (AMD EPYC).", "Our DFT code, r²SCAN single point with band energies, 3 runs (14 atoms, 24 k-points): from 10 s (bands at 57 k-points) to 13 s (bands at 78 k-points) on 16 vCPUs (AMD EPYC), summing to 33 s.", "Our DFT code, HSE06 single point with band energies (14 atoms, 40 k-points, bands at 5 k-points): 4.2 min on 16 vCPUs (AMD EPYC).", "Our DFT code, r²SCAN single point with band energies (14 atoms, 72 k-points, bands at 4 k-points): 17 s on 4 vCPUs (AMD EPYC).", "Our DFT code, r²SCAN DFPT Γ-point phonons, permittivity and Born charges with their ground state (14 atoms, 60 k-points, further k-points of its own for the field's response): 2.7 min on 16 vCPUs (AMD EPYC).", "pydefect, finite-size charge corrections, 19 runs: 1 to 4 s each on 4 vCPUs, summing to 43 s.", "Our DFT code, HSE06 single point of the perfect supercell for the step to the valence-band top (56 atoms, 1 k-point): 49 s on 16 vCPUs (Intel Xeon).", "Our DFT code, HSE06 single point with band edges for the step to the valence-band top (14 atoms, 60 k-points): 72 s on 16 vCPUs (Intel Xeon).", "Its runs, timed or not, include those on the perfect crystal, and the semilocal search for the defect's structures."]}}